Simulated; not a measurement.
{"reaction": "[Ga(C₃H₄N₂)(H₂O)₅]³⁺ + C₃H₄N₂ ⇌ [Ga(C₃H₄N₂)₂(H₂O)₄]³⁺ + H₂O", "what": "Binding of C₃H₄N₂, to give Ga(III) with 2 × imidazole, at a net charge of +3", "ligand": {"name": "imidazole", "as_a_neutral_molecule": "C₃H₄N₂", "SMILES_without_its_movable_protons,_and_with_its_donors_numbered": "c1c[n-:1]c[n:2]1"}, "about": "An equilibrium in water at 25 °C and infinite dilution, of the sort that decides what wet etches, cleans and polishes dissolve and keep in solution. A complex here has one central atom, and is given in its lowest form found, with whatever number of bound waters that has. Ions and ligands are crossed to fill series, so many of these species would really precipitate, polymerise or react further, or form too slowly to be seen, and none of that is considered.", "series": ["Binding of C₃H₄N₂, to give M(III) with 2 × imidazole, at a net charge of +3", "Binding of L, with a charge of 0, to give Ga(III) with 2 × L, at a net charge of +3", "Binding of C₃H₄N₂, to give Ga(III) with n × imidazole, at a net charge of +3"], "method": {"solvent": "There are two models of the water, both inside a continuum. The fuller one gives each solute 12 explicit outer waters, beyond any that are bound to its centre. The other has no outer waters. The continuum has no hydrogen bonds, and hydrates small or highly charged ions too weakly, so without outer waters a reaction that neutralises charge is often too favourable by many powers of ten.", "structures": "The learned potential OrbMol-v2, with a cheap continuum and corrections from DFT, searched the number of bound waters, the donors, the protons' places, the shape and the conformation. The lowest forms were then relaxed in B3LYP-D4 by PySCF, in C-PCM water with SMD's radii, with def2-SVP on H to F, def2-TZVP on heavier atoms (less the main groups' f functions), and diffuse functions on N, chalcogens and halogens. They were ranked by their free energy in ωB97M-V, the main method, less 8 kJ/mol for each bound water, which is our estimate of its gain from outer waters. The lowest was given outer waters, as were any close second and any likely form with one or two more bound waters, which may last only among outer ones. The lowest of those was then taken, by that method and the potential's vibrations, or by DFT's own where those were in doubt. It's used in every method. The model with no outer waters uses the form from which that cluster was begun, which needn't be its own lowest. Except under its clusters, a species is described below as it is with no outer waters.", "outer_waters": "The learned potential searched about 250 arrangements of the outer waters on that form, and B3LYP-D4 relaxed the whole of the likeliest cluster in which the solute keeps its protons and ligands. Its vibrations are from one-sided differences of DFT's forces, less the potential's estimate of their anharmonic error. A solute X has the chemical potential of X(H₂O)₁₂, less that of (H₂O)₁₂ at a twelfth of the liquid's concentration. One minimum so stands for the liquid's many arrangements. Bound waters may come off as it relaxes, which leaves more than 12 outer ones, and those further ones are subtracted at water's own chemical potential. The solute's conformation isn't searched again among the waters, so it may keep an inner hydrogen bond that they would really open. A free ligand, or an ion with only water's ligands, usually has the mean of two or three independent searches. Any CCSD(T) value with outer waters is ωB97M-V's, plus what CCSD(T) changes in the reaction without them, in which each proton is for this counted as H₃O⁺ less H₂O. There is none if a species has another form among the waters.", "free_energies": "All methods share the terms for nuclear motion: a rigid rotor with B3LYP-D4's unscaled harmonic vibrations, from differences of its forces, with Grimme's free-rotor entropy for modes under about 100 cm⁻¹. Small imaginary wavenumbers, which waters' nearly free turns often give, count as real. The terms include the spin's multiplicity and the symmetry number, which for a complex and its clusters is that of its donors on the nearest ideal polyhedron, halved if it's chiral and its ligand isn't. A linear complex has the whole molecule's, if that is larger. Other forms, conformers and orbital degeneracy aren't counted. Solutes are at 1 mol/L, and water is the pure liquid.", "energies": "Final energies are single points by PySCF, in the def2-TZVPD basis with density fitting, in SMD's continuum of water at 25 °C, with SMD18's radii for Br and I and at least 2 Å for each metal. Elements past Kr have def2's scalar-relativistic core potentials, and there is no other relativity, no spin–orbit coupling and no counterpoise correction. The second continuum is C-PCM, with 1.2 times the van der Waals radii (1.32 Å for H, and at least 2.4 Å for metals) and no surface tensions. The values in a vacuum are on the same structures. There most ions with two or more negative charges don't bind their last electrons, which only the basis holds in.", "water": "With outer waters, a water molecule's chemical potential is the step from (H₂O)₁₂ to (H₂O)₁₃, by the means of about 16 searches of each. Without them, it's that of one molecule in the continuum, at 55.34 mol/L.", "properties": "Charges, spins and Wiberg's bond orders are of ωB97M-V's orbitals in SMD, in intrinsic atomic orbitals that are built on the free atoms' Hartree–Fock orbitals. The frontier levels are that calculation's too, where the lowest empty one is often a diffuse state, and the dipole is about the centre of mass.", "tests": "Of 464 species that were searched again with twice the starts, 13 came out over 14 kJ/mol lower with outer waters, which is 2.5 powers of ten in a constant, and 13 as much higher. The largest fall was 25 kJ/mol. Of 925 searches of outer waters on ions that had several, 1 ended over 25 kJ/mol above their middle one, or the lower of two. Such a stray is left out, but wouldn't be noticed in a complex with a ligand, which nearly always has only one. In 189 reactions with no outer waters, ωB97M-V/def2-QZVPPD was 2.9 kJ/mol from the main method on average (4.2% of their free energies' mean size). In 189 reactions with no outer waters, ωB97M-V by Psi4 was 0.9 kJ/mol from the main method on average (1.3% of their free energies' mean size).", "runs": "The runs below include those on rival forms, whose warnings needn't apply to the forms that are used."}, "results": [{"model": "with 12 outer waters", "equation": "[Ga(C₃H₄N₂)(H₂O)₅]³⁺ + C₃H₄N₂ ⇌ [Ga(C₃H₄N₂)₂(H₂O)₄]³⁺ + H₂O", "known_error": "Against 553 binding constants that were measured, or follow from measured constants, ωB97M-V's values with 12 outer waters were 2.5 powers of ten off on average (50% of their mean size), with a mean error of +1.8. The other methods' average misses were: PBE0-D3(BJ) 3.3, r²SCAN-D4 2.9, CCSD(T) 2.5 (on 131). Between like-charged cases that differ only in the ion or the ligand, the 2741 changes were off by 67% of their measured mean size, and 92% of the 1754 of a power of ten or more had the right sign. Within one oxidation state, the 2708 changes were off by 67% of their measured mean size, and 92% of the 1736 of a power of ten or more had the right sign. The check of ωB97M-V, whose marks were 2 powers of ten, 50% and 85%, was missed. For the 270 with a ligand that we class, like this one, as binding by one donor, the mean error was +0.3, with a standard deviation of 1.9. For the 7 with this ion, the mean error was +3.3, with a standard deviation of 3.2. For the 24 with this ligand, the mean error was +1.0, with a standard deviation of 1.2. Too few have this case's charges to give an error for those.", "scatter": "Independent searches of one solute's outer waters scatter by about 6 kJ/mol, which here is a standard deviation of about 1.5 in the value.", "log₁₀ K of binding": {"ωB97M-V": 3.8, "PBE0-D3(BJ)": 4.0, "r²SCAN-D4": 3.2}, "agreement": "The 3 methods agree in sign, and span 0.8, or 21% of ωB97M-V's value. They share the structures and the model of the water, whose errors aren't in that spread."}, {"model": "with no outer waters", "equation": "[Ga(C₃H₄N₂)(H₂O)₅]³⁺ + C₃H₄N₂ ⇌ [Ga(C₃H₄N₂)₂(H₂O)₄]³⁺ + H₂O", "known_error": "Against 553 binding constants that were measured, or follow from measured constants, ωB97M-V's values with no outer waters were 9.3 powers of ten off on average (185% of their mean size), with a mean error of +9.3. The other methods' average misses were: PBE0-D3(BJ) 10.0, r²SCAN-D4 10.1, LC-ωPBE-D3(BJ) 10.4, CCSD(T) 9.1 (on 188). Between like-charged cases that differ only in the ion or the ligand, the 2741 changes were off by 121% of their measured mean size, and 93% of the 1754 of a power of ten or more had the right sign. Within one oxidation state, the 2708 changes were off by 120% of their measured mean size, and 93% of the 1736 of a power of ten or more had the right sign. The check of ωB97M-V, whose marks were 2 powers of ten, 50% and 85%, was missed. For the 270 with a ligand that we class, like this one, as binding by one donor, the mean error was +6.9, with a standard deviation of 5.1. For the 7 with this ion, the mean error was +16.2, with a standard deviation of 8.6. For the 24 with this ligand, the mean error was +1.2, with a standard deviation of 1.1. Too few have this case's charges to give an error for those.", "log₁₀ K of binding": {"ωB97M-V": 5.4, "PBE0-D3(BJ)": 5.8, "r²SCAN-D4": 5.1, "LC-ωPBE-D3(BJ)": 6.7}, "agreement": "The 4 methods agree in sign, and span 1.6, or 30% of ωB97M-V's value. They share the structures and the model of the water, whose errors aren't in that spread.", "in_another_continuum": {"ωB97M-V in C-PCM": 7.8}}], "free_energy's_parts_kJ_per_mol": {"ωB97M-V energy in a vacuum": -241.8, "ωB97M-V SMD solvation": 188.5, "B3LYP-D4 nuclear motion, with spin and symmetry": 22.5, "total with no outer waters": -30.8, "ωB97M-V change to the model with outer waters": 9.1, "total with 12 outer waters": -21.7}, "species": [{"species": "[Ga(C₃H₄N₂)(H₂O)₅]³⁺", "spin": "singlet", "coordination_number": 6, "shape": "octahedral", "opposite_each_other": ["H₂O and H₂O", "H₂O and H₂O", "H₂O and ring N of C₃H₄N₂"], "bonds_to_the_centre": [{"donor": "ring N of C₃H₄N₂", "B3LYP-D4_lengths_Å": [1.976], "ωB97M-V_bond_orders": [0.51]}, {"donor": "H₂O", "B3LYP-D4_lengths_Å": [2.014, 2.017, 2.02, 2.021, 2.033], "ωB97M-V_bond_orders": [0.39, 0.39, 0.39, 0.39, 0.39]}], "ωB97M-V_charges_e": {"Ga": 1.38, "C₃H₄N₂": 0.37, "H₂O, on average": 0.25}, "the_ligands'_movable_protons_are_on": {"ring N": 1}, "most_positive_proton": {"on": "O", "ωB97M-V_charge_e": 0.456, "B3LYP-D4_bond_length_Å": 0.974}, "ωB97M-V_levels_eV": {"highest filled": -9.725, "lowest empty": 0.16}, "ωB97M-V_dipole_D": 10.08, "ωB97M-V_SMD_solvation_energy_kJ_per_mol": -1809.1, "B3LYP-D4_zero_point_energy_kJ_per_mol": 527.5, "symmetry_number": 4, "searched": {"relaxations by the learned potential": 528, "constitutions ranked by DFT": 12, "forms that DFT began to relax": 6}, "its_clusters_with_outer_waters": [{"hydrogen_bonds_given_to_the_outer_waters": 11, "hydrogen_bonds_taken_from_them": 0, "ωB97M-V_charge_on_them_e": 0.92, "B3LYP-D4_bonds_to_the_centre_Å": {"ring N of C₃H₄N₂": [2.006], "H₂O": [1.987, 2.011, 2.018, 2.028, 2.043]}, "ωB97M-V_chemical_potential_less_that_with_no_outer_waters_kJ_per_mol": -82.7}]}, {"species": "C₃H₄N₂", "spin": "singlet", "the_ligands'_movable_protons_are_on": {"ring N": 1}, "most_positive_proton": {"on": "N", "ωB97M-V_charge_e": 0.364, "B3LYP-D4_bond_length_Å": 1.018}, "ωB97M-V_most_negative_donor's_charge_e": -0.49, "ωB97M-V_levels_eV": {"highest filled": -8.855, "lowest empty": 1.302}, "ωB97M-V_dipole_D": 5.42, "ωB97M-V_SMD_solvation_energy_kJ_per_mol": -39.2, "B3LYP-D4_zero_point_energy_kJ_per_mol": 186.9, "symmetry_number": 1, "searched": {"relaxations by the learned potential": 132, "constitutions ranked by DFT": 1, "forms that DFT began to relax": 1}, "its_clusters_with_outer_waters": [{"hydrogen_bonds_given_to_the_outer_waters": 1, "hydrogen_bonds_taken_from_them": 1, "ωB97M-V_charge_on_them_e": -0.06, "ωB97M-V_chemical_potential_less_that_with_no_outer_waters_kJ_per_mol": 12.3}, {"hydrogen_bonds_given_to_the_outer_waters": 1, "hydrogen_bonds_taken_from_them": 2, "ωB97M-V_charge_on_them_e": -0.07, "ωB97M-V_chemical_potential_less_that_with_no_outer_waters_kJ_per_mol": 14.3}, {"hydrogen_bonds_given_to_the_outer_waters": 1, "hydrogen_bonds_taken_from_them": 2, "ωB97M-V_charge_on_them_e": -0.08, "ωB97M-V_chemical_potential_less_that_with_no_outer_waters_kJ_per_mol": 11.4}]}, {"species": "[Ga(C₃H₄N₂)₂(H₂O)₄]³⁺", "spin": "singlet", "coordination_number": 6, "shape": "octahedral", "opposite_each_other": ["H₂O and H₂O", "H₂O and H₂O", "ring N of C₃H₄N₂ and ring N of C₃H₄N₂"], "bonds_to_the_centre": [{"donor": "ring N of C₃H₄N₂", "B3LYP-D4_lengths_Å": [1.994, 1.995], "ωB97M-V_bond_orders": [0.5, 0.5]}, {"donor": "H₂O", "B3LYP-D4_lengths_Å": [2.047, 2.052, 2.053, 2.053], "ωB97M-V_bond_orders": [0.38, 0.37, 0.36, 0.36]}], "ωB97M-V_charges_e": {"Ga": 1.31, "C₃H₄N₂, on average": 0.37, "H₂O, on average": 0.24}, "the_ligands'_movable_protons_are_on": {"ring N": 2}, "most_positive_proton": {"on": "O", "ωB97M-V_charge_e": 0.451, "B3LYP-D4_bond_length_Å": 0.973}, "ωB97M-V_levels_eV": {"highest filled": -9.687, "lowest empty": 0.36}, "ωB97M-V_dipole_D": 3.16, "ωB97M-V_SMD_solvation_energy_kJ_per_mol": -1628.9, "B3LYP-D4_zero_point_energy_kJ_per_mol": 654.7, "symmetry_number": 8, "searched": {"relaxations by the learned potential": 220, "constitutions ranked by DFT": 5, "forms that DFT began to relax": 7}, "B3LYP-D4_harmonic_wavenumbers_cm⁻¹": "34 48 51 63 104 106 116 124 148 164 172 175 188 194 215 223 231 234 254 262 314 322 359 366 370 404 432 505 548 627 628 655 659 694 698 702 712 718 730 766 767 876 877 899 900 932 932 971 974 1078 1081 1107 1114 1141 1142 1211 1213 1287 1290 1371 1372 1466 1466 1550 1551 1584 1588 1591 1592 1600 1607 3283 3286 3298 3300 3303 3304 3585 3586 3720 3722 3724 3726 3793 3797 3797 3797", "B3LYP-D4_atoms_Å": "Ga 0.000 0.000 0.000; C 1.359 3.598 1.629; C 0.624 2.880 0.727; N 0.832 1.531 0.971; C 1.674 1.438 2.002; N 2.004 2.668 2.416; H 1.479 4.667 1.778; H -0.026 3.226 -0.071; H 2.043 0.519 2.448; C -1.015 -3.317 -2.325; C -0.107 -2.450 -1.783; N -0.797 -1.517 -1.021; C -2.095 -1.818 -1.105; N -2.251 -2.898 -1.882; H -0.893 -4.178 -2.977; H 0.973 -2.424 -1.884; H -2.909 -1.282 -0.625; O -0.743 -0.711 1.770; O 0.816 0.664 -1.762; O -1.735 1.053 -0.309; O 1.700 -1.089 0.375; H -1.441 -1.388 1.751; H 1.580 -1.998 0.701; H 1.220 1.548 -1.806; H -1.769 1.606 -1.108; H -2.077 1.598 0.422; H -1.013 -0.055 2.438; H 2.634 2.873 3.191; H -3.146 -3.333 -2.104; H 0.288 0.557 -2.573; H 2.343 -1.138 -0.353", "its_clusters_with_outer_waters": [{"hydrogen_bonds_given_to_the_outer_waters": 9, "hydrogen_bonds_taken_from_them": 0, "ωB97M-V_charge_on_them_e": 0.78, "B3LYP-D4_bonds_to_the_centre_Å": {"ring N of C₃H₄N₂": [2.022, 2.03], "H₂O": [2.001, 2.001, 2.043, 2.045]}, "ωB97M-V_chemical_potential_less_that_with_no_outer_waters_kJ_per_mol": -70.0}], "the_first_cluster's_B3LYP-D4_atoms_Å": "Ga 0.000 0.000 0.000; C 1.809 3.363 1.769; C 0.946 2.776 0.879; N 0.938 1.414 1.114; C 1.771 1.188 2.128; N 2.313 2.341 2.543; H 2.106 4.398 1.910; H 0.350 3.225 0.092; H 1.994 0.219 2.564; C -1.381 -2.975 -2.630; C -0.414 -2.135 -2.145; N -0.957 -1.391 -1.113; C -2.224 -1.770 -0.976; N -2.508 -2.724 -1.877; H -1.369 -3.712 -3.428; H 0.618 -2.013 -2.457; H -2.935 -1.381 -0.252; O -0.837 -0.807 1.680; O 0.812 0.756 -1.665; O -1.670 1.176 -0.101; O 1.569 -1.237 0.111; H -0.251 -1.263 2.346; H 1.459 -2.155 0.496; H 1.701 1.200 -1.557; H -1.655 2.045 -0.576; H -2.056 1.345 0.798; H -1.404 -0.160 2.169; H 3.042 2.425 3.275; H -3.413 -3.181 -1.982; H 0.261 1.260 -2.333; H 2.498 -0.916 0.271; O 4.049 -0.303 0.417; H 4.723 -0.858 -0.003; H 4.348 -0.179 1.355; O 0.609 -2.194 3.434; H 0.083 -2.557 4.162; H 1.450 -1.849 3.844; O 6.328 4.297 3.491; H 5.897 5.111 3.186; H 6.878 4.018 2.741; O 1.245 -3.618 1.198; H 0.963 -3.267 2.077; H 0.462 -4.059 0.834; O -0.709 2.024 -3.406; H -0.221 2.541 -4.065; H -1.152 2.685 -2.827; O -1.863 3.538 -1.426; H -2.784 3.835 -1.505; H -1.372 4.308 -1.098; O 4.808 -0.068 3.025; H 5.690 -0.436 3.184; H 4.810 0.826 3.452; O -1.006 3.209 3.726; H -0.372 3.526 3.059; H -0.451 2.873 4.447; O 3.249 1.753 -1.252; H 3.598 1.087 -0.612; H 3.171 2.573 -0.740; O -2.380 1.245 2.477; H -3.286 1.194 2.817; H -1.920 1.962 2.987; O 4.555 2.365 4.233; H 4.538 2.341 5.202; H 5.202 3.074 3.985; O 2.903 -1.358 4.554; H 2.755 -0.747 5.292; H 3.581 -0.914 3.990"}], "run_times": ["a search by a learned potential (OrbMol-v2, with a cheap continuum), with single points by B3LYP-D4 in C-PCM water in PySCF, 3 runs (3 to 25 atoms): 18 to 342 s each on 8 vCPUs (AMD EPYC).", "relaxation of the likeliest forms by B3LYP-D4 in C-PCM water, in PySCF (25 atoms): 608 s on 8 vCPUs (AMD EPYC).", "a search by a learned potential (OrbMol-v2, with a cheap continuum), with single points and forces by B3LYP-D4 in C-PCM water in PySCF, 2 runs (25 atoms): 411 to 459 s each on 8 vCPUs (AMD EPYC).", "relaxation of the likeliest forms by B3LYP-D4 in C-PCM water, in PySCF, 2 runs (3 to 9 atoms): 17 to 33 s each on 4 vCPUs (AMD EPYC).", "vibrations by B3LYP-D4 in C-PCM water, in PySCF, 2 runs (3 to 9 atoms): 5 to 77 s each on 4 vCPUs (AMD EPYC).", "def2-TZVPD single points in PySCF, in four functionals in SMD water, and in ωB97M-V also in C-PCM and a vacuum, 4 runs (3 to 25 atoms): 11 to 902 s each on 4 vCPUs (AMD EPYC).", "vibrations by B3LYP-D4 in C-PCM water, in PySCF, 2 runs (25 to 31 atoms): 993 to 1,573 s each on 16 vCPUs (AMD EPYC, Intel Xeon).", "a search of outer waters by a learned potential (OrbMol-v2, with a cheap continuum), 5 runs (45 to 67 atoms): 758 to 1,724 s each on 32 vCPUs (AMD EPYC).", "relaxation with outer waters by B3LYP-D4 in C-PCM water, in PySCF, 4 runs (45 to 61 atoms): 362 to 1,163 s each on 16 vCPUs (AMD EPYC, Intel Xeon).", "vibrations with outer waters by B3LYP-D4 in C-PCM water, in PySCF, 10 runs (45 to 67 atoms): 1,220 to 3,467 s each on 32 vCPUs (AMD EPYC, Intel Xeon).", "def2-TZVPD single points in PySCF, in three functionals in SMD water, 2 runs (61 to 67 atoms): 854 to 1,435 s each on 32 vCPUs (AMD EPYC).", "def2-TZVPD single points in PySCF, in three functionals in SMD water, 3 runs (45 atoms): 519 to 800 s each on 16 vCPUs (AMD EPYC, Intel Xeon).", "a search by a learned potential (OrbMol-v2, with a cheap continuum), with single points and forces by B3LYP-D4 in C-PCM water in PySCF (31 atoms): 654 s on 16 vCPUs (AMD EPYC).", "relaxation of the likeliest forms by B3LYP-D4 in C-PCM water, in PySCF (31 atoms): 1,096 s on 16 vCPUs (Intel Xeon).", "def2-TZVPD single points in PySCF, in four functionals in SMD water, and in ωB97M-V also in C-PCM and a vacuum, 4 runs (31 atoms): 1,007 to 1,565 s each on 8 vCPUs (AMD EPYC, Intel Xeon).", "relaxation with outer waters by B3LYP-D4 in C-PCM water, in PySCF (67 atoms): 1,280 s on 32 vCPUs (AMD EPYC)."]}